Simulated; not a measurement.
{"formula": "Y5Rh", "space_group": "C2/m", "property": "altermagnetism and spin splitting", "method": {"name": "r²SCAN", "program": "dft", "known_error": "Its classing of a given order agreed with a second analysis for all 137 antiferromagnets in our tests, so it is as sure as the calculated order and structure."}, "notes": ["The remaining notes are on the crystal's structure and ground state.", "r²SCAN can give a metal moments that are too large, or that the real one lacks, and can choose the wrong order."], "structure": {"cell": {"a": 12.206, "b": 3.623, "c": 8.493, "beta": 111.86}, "sites": [["Y", "2a", 0, 0, 0], ["Y", "4i", 0.3306, 0, 0.2074], ["Y", "4i", 0.3718, 0, 0.6213], ["Rh", "2c", 0, 0, 0.5]], "relaxed_in": "r²SCAN", "starting_structure": "a calculated one from the Alexandria database"}, "values": {"is_altermagnet": false, "largest_spin_moment_within_a_sphere_μB": 0.36}, "ground_state": {"method": "r²SCAN", "program": "dft", "energy_above_hull_meV_per_atom": 86, "magnetic_order": "antiferromagnetic"}, "notes_on_the_results": {"notes": ["In the calculated order, spins are parallel out to 3.62 Å, and opposed in all of the Y1–Y1 pairs at 6.37 Å and in none at 7.25 Å. An element's sites are numbered as they come in the structure. The real crystal's pattern can be another.", "It isn't an altermagnet, since a translation takes one spin's atoms to the other's, which makes the two spins' bands the same at every k-point. None of the orders that were searched is one."]}}